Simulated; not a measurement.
{"formula": "CsLaP4O12", "space_group": "P2_1", "property": "relaxed structure and ground state", "method": {"name": "r²SCAN+rVV10", "program": "dft", "in_general": "The crystal is relaxed with density functional theory in a plane-wave PAW code, using r²SCAN+rVV10, with spin. That is r²SCAN, a meta-GGA functional, with the nonlocal rVV10 term for dispersion forces. DFT starts from a learned potential's guess (PET-MAD or PET-OMat) where that lies near the starting structure, and from the starting structure too where the guess goes far. A few collinear magnetic orders are tried wherever a moment survives, and the relaxation keeps the starting symmetry unless such an order lowers it. All this is at 0 K, for perfectly ordered crystals, without zero-point energy, spin–orbit coupling or a Hubbard U."}, "values": {"volume_Å3_per_atom": 16.2, "density_g_per_cm3": 3.35, "formation_energy_eV_per_atom": -2.699, "cohesive_energy_eV_per_atom": 5.66, "band_gap_eV": 5.97, "least_direct_gap_eV": 5.98, "magnetic_order": "none"}, "structure": {"cell": {"a": 7.224, "b": 9.286, "c": 8.813, "beta": 99.36}, "sites": [["Cs", "2a", 0.1731, 0.0027, 0.1779], ["La", "2a", 0.2964, 0.8388, 0.6956], ["P", "2a", 0.1465, 0.4651, 0.5453], ["P", "2a", 0.1947, 0.4107, 0.2274], ["P", "2a", 0.4169, 0.6098, 0.0681], ["P", "2a", 0.439, 0.2338, 0.6301], ["O", "2a", 0.0056, 0.8677, 0.8178], ["O", "2a", 0.0338, 0.8852, 0.4872], ["O", "2a", 0.1501, 0.6028, 0.6305], ["O", "2a", 0.2263, 0.4951, 0.3888], ["O", "2a", 0.2289, 0.5382, 0.1128], ["O", "2a", 0.2977, 0.3633, 0.6454], ["O", "2a", 0.3445, 0.2998, 0.2333], ["O", "2a", 0.3403, 0.0945, 0.5938], ["O", "2a", 0.3577, 0.6791, 0.9176], ["O", "2a", 0.4205, 0.785, 0.4634], ["O", "2a", 0.4252, 0.0048, 0.912], ["O", "2a", 0.4572, 0.7359, 0.1933]], "relaxed_in": "r²SCAN+rVV10", "starting_structure": "a measured one from the Crystallography Open Database", "before_relaxation": {"space_group": "P2_1", "cell": {"a": 7.218, "b": 9.254, "c": 8.864, "beta": 99.38}, "sites": [["Cs", "2a", 0.174, 0, 0.1749], ["La", "2a", 0.2978, 0.8346, 0.6973], ["P", "2a", 0.1474, 0.459, 0.544], ["P", "2a", 0.1946, 0.411, 0.2282], ["P", "2a", 0.4168, 0.6121, 0.0731], ["P", "2a", 0.4393, 0.2267, 0.6251], ["O", "2a", 0.005, 0.8675, 0.8175], ["O", "2a", 0.0374, 0.8892, 0.489], ["O", "2a", 0.1624, 0.5924, 0.6349], ["O", "2a", 0.2231, 0.4913, 0.3886], ["O", "2a", 0.2305, 0.54, 0.117], ["O", "2a", 0.2875, 0.3465, 0.6333], ["O", "2a", 0.3433, 0.3007, 0.2329], ["O", "2a", 0.3521, 0.0841, 0.5941], ["O", "2a", 0.3567, 0.6851, 0.9257], ["O", "2a", 0.423, 0.7828, 0.4651], ["O", "2a", 0.4263, 0.0062, 0.9106], ["O", "2a", 0.4607, 0.7361, 0.1993]]}}, "measured": ["Measured at an unlisted temperature: a = 7.218 Å, b = 9.254 Å, c = 8.864 Å and β = 99.38° (Sun et al., Acta Crystallographica E, 2004; COD 2203259). The relaxed volume is 0.1% smaller. In the measured cell, the relaxed fractional coordinates put every atom within 0.18 Å of its measured place."], "notes_on_the_results": {"notes": ["Relaxed CsLaP₄O₁₂: space group P2_1, 36 atoms in the primitive cell, 16.20 Å³ per atom, 3.35 g/cm³", "Neighbours: Cs has 10 O at 3.03 to 3.77 Å [1 more O at 3.98 Å]. La has 8 O at 2.42 to 2.59 Å. P1, P2, P3 and P4 have 4 O at 1.47 to 1.62 Å. O1 has 1 P at 1.49 Å, 1 La at 2.53 Å and 2 Cs at 3.44 and 3.63 Å. O2, O3, O7 and O11 have 1 P at 1.48 to 1.49 Å, 1 La at 2.45 to 2.59 Å and 1 Cs at 3.03 to 3.24 Å. O4 and O6 have 2 P at 1.60 to 1.61 Å (131 to 142° apart). O5 and O12 have 2 P at 1.60 to 1.62 Å (131 to 133° apart) and 1 Cs at 3.21 to 3.56 Å. O8 and O10 have 1 P at 1.49 Å, 1 La at 2.42 to 2.58 Å and 1 Cs at 3.48 to 3.77 Å. O9 has 1 P at 1.47 Å and 1 La at 2.44 Å. The shortest Cs–P distance is 3.64 Å.", "Formation energy: −2.699 eV per atom, from bcc Cs (space group Im-3m), double hcp La (space group P6_3/mmc), black P (space group Cmce; measured enthalpies usually start from red P or else from white P, which lies higher) and O₂ molecules.", "Magnetism: no moments survive from a start with parallel spins.", "Band gap (r²SCAN+rVV10): 5.97 eV, indirect, from the zone-boundary point k = (0.5, 0, −0.5) to Γ. The least direct gap is 5.98 eV, at Γ. Here k is in the reciprocal axes of the conventional cell."]}, "run_times": {"this_calculation": ["The learned potential PET-MAD, first guess at the structure, which DFT may not use (36 atoms): 20 s on 4 vCPUs (AMD EPYC).", "r²SCAN+rVV10 single point, 2 runs (36 atoms): 23 s (16 k-points, spin-polarised) and 30 s (60 k-points) on 16 vCPUs.", "r²SCAN+rVV10 relaxation (36 atoms, 16 k-points, 7 steps): 18 s on 16 vCPUs (AMD EPYC).", "r²SCAN+rVV10 single point with band energies, 2 runs (36 atoms, 16 k-points): 12 s (bands at 20 k-points) and 29 s (bands at 68 k-points) on 16 vCPUs (AMD EPYC).", "Together these used 31 vCPU-minutes."]}}